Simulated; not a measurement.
{"material": "amorphous Ta₁O₁.₅₂N₀.₆₅ on GaN", "family": "amorphous insulators on GaN and silicon carbide", "design": {"channel": "GaN", "host": "Ta", "guest": null, "share": 0.2, "nitrogen": 0.3}, "what": "band alignment of amorphous Ta₁O₁.₅₂N₀.₆₅ on GaN(0001)", "method": "The line-up is the mean of 10 stacks in r²SCAN, and the insulator's edges are the median of 6 vibrating cells in dielectric-dependent PBE0. All were quenched with the learned potential PET-MAD. The channel's edges are HSE06's, with spin–orbit coupling. The code is our DFT code, but for the channel's lattice and spin–orbit shift and the permittivity, which are VASP's. The interfaces are abrupt, with no interlayer. A stack has a gap if r²SCAN gives it over 0.3 eV at its one k-point. The others are averaged in, and the barriers are unsound if they are the majority. The optical permittivity is from r²SCAN in VASP.", "check_against_measurements": {"summary": "Barriers for holes were compared with 18 photoemission values from three groups, mostly of simple oxides on GaN. A change of insulator within one group's values was 0.63 eV off, against 1.03 eV for predicting no change, but among the metal oxides alone it was hardly better than predicting no change. Barriers for electrons failed the same check (1.6 eV off, no better than no change), and oxynitrides, the interface's own dipole and the other properties are unchecked.", "properties": {"barrier for holes": {"bar": "missed, with an error in a change of 0.63 eV, where 0.5 was allowed and predicting no change gives 1.03", "least_change_taken_as_resolved": "0.65 eV"}}, "failed": {"barrier for electrons": "an error in a change of 1.63 eV, against a bar of 0.50 and 1.60 for predicting no change"}}, "known_limit": "Against 12 measured cases on GaN and SiC, ten of this method's conduction edges were within about 0.8 eV, as often high as low. MgO's was about 3 eV too low, and that of an oxide of Al and Ti 1.5 eV too high. So a change in the barrier for electrons between insulators was no better than predicting none.", "caveats": ["By our own rule, a cell is partly crystallised if its cations' strongest Bragg peak is over half a perfect crystal's. Glassy ones have 0.15 to 0.4 of it, and some lie between.", "The hybrid's gaps of these glasses can miss those of real films by about 2 eV either way. Silica's is 9.9 eV against a measured 8.9 (Afanas'ev and Stesmans, 2000), and MgO's barriers on GaN are 2.3 eV for holes and 0.1 for electrons, against a measured 1.2 and 2.8 (Supardan and colleagues, 2019)."], "against_photoemission": "This very pair wasn't compared. In the check's Ta₂O₅ on GaN, the insulator's conduction edge over the channel's valence edge is 0.78 eV above one group's measured value, and the barrier for holes is 0.44 eV above one group's measured value. Nitrogen moves the valence edge, and this design may miss by another amount.", "percent_of_stacks_with_a_gap": 100.0, "channel_gap_ev": 3.154, "values": {"electron_barrier_ev": 0.545, "hole_barrier_ev": 0.114, "insulator_gap_ev": 3.813, "density_g_cm3": 7.72, "optical_permittivity": 5.346}, "standard_errors_of_sampling": {"electron_barrier_ev": 0.104, "hole_barrier_ev": 0.088, "insulator_gap_ev": 0.124, "density_g_cm3": 0.196, "optical_permittivity": 0.179}, "partly_crystallised_but_counted_with_the_rest": {"stacks": "1 of 10", "cells_of_the_glass": "0 of 6"}, "definitions": "The barrier for holes is the channel's valence edge less the insulator's, and that for electrons is the insulator's conduction edge less the channel's. By our own rule, the glass's valence edge passes over one filled level for every 20 anions, which in oxides usually puts it 0.2 to 0.7 eV under the highest, and with nitrogen can put it further. Its conduction edge passes over up to as many empty levels that are spread over fewer than ten atoms.", "run_times": ["r²SCAN and HSE06 on the channel's crystal in our DFT code (4 atoms): 11 s on 16 vCPUs (Intel Xeon).", "melt, quench and vibrations of the glass with PET-MAD, 6 runs (98 atoms): 1,614 to 2,679 s each on 4 vCPUs (AMD EPYC).", "r²SCAN relaxation of the glass in our DFT code, 6 runs (98 atoms): 198 to 735 s each on 16 vCPUs (AMD EPYC, Intel Xeon).", "levels of the glass in our DFT code, once with HSE06 and twice with dielectric-dependent PBE0, 6 runs (98 atoms): 195 to 745 s each on 16 vCPUs (AMD EPYC, Intel Xeon).", "melt and quench of the insulator on the channel with PET-MAD, 10 runs (284 atoms): 784 to 1,603 s each on 16 vCPUs (AMD EPYC, Intel Xeon).", "r²SCAN relaxation of the stack in our DFT code, 10 runs (374 atoms): 345 to 766 s each on 16 vCPUs (AMD EPYC)."]}